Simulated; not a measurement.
{"subject": "Diffusion of one Mo adatom on Co(0001) with a quarter monolayer of N", "series": ["Adatoms on Co(0001) with a quarter monolayer of N, in which the adatom changes", "Mo adatoms on Co(0001), with a quarter monolayer of an adsorbate, in which the adsorbate changes"], "substrate": "The cell has Co₆₄N₄ and one adatom, in 10.06 × 10.06 Å at 60°, and is 23.3 Å high. It was cut from the hcp crystal (a = 2.516 Å in RPBE, and r²SCAN+rVV10's c/a of 1.626), with close-packed rows along x, and its lowest 32 atoms are held. The added element's arrangement is a chosen model, p(2×2) and begun in the hcp hollows, and wasn't compared with others, such as mixed, clustered or misfitted ones. In RPBE the slab's moments of over 0.3 μB are all parallel. The clean slab was relaxed in each semilocal method, also from one random shake, which found nothing lower by over 0.02 eV. No other reconstruction was tried, whatever the real face does.", "method": {"RPBE": "Plane-wave PAW in the DFT code, with a cutoff of 510 eV (the middle of a smooth one), 3 × 3 k-points centred on Γ, Gaussian smearing of 0.15 eV extrapolated to zero, and a dipole correction. Spin is collinear, with a free moment. Each site and saddle is converged to 0.03 eV/Å on DFT's own forces, and each saddle's DFT curvature along its path is negative or nearly zero, unless a doubt says otherwise. Forces had an SCF tolerance of 1e-6 eV an atom, which is looser than the default. Each energy had the default, and the program's search for lower electronic states. In a magnetic slab that search keeps the order of the slab's moments.", "r²SCAN+rVV10": "Converged in the same way at its own lattice constant (-2.1%), with a cutoff of 510 eV. RPBE's points didn't give its barriers, so it had a search of its own, from those paths.", "search": "The learned potential PET-OMat-S v1.0.0, corrected to this case's 48 RPBE points, proposed the structures. From 9 unlike places it found 11 sites and traced 17 paths between sites. Exchange with the surface's atoms isn't covered. Every energy here is DFT's, but which sites a saddle joins, and the stability of each point in other directions, rest on that corrected potential.", "left_out": "The energies have no zero-point or thermal part, and no spin–orbit coupling. The cell is neutral, and the surface has no defects but those named."}, "known_errors": ["No measurement on a strained, capped, alloyed or partly covered metal was compared. Against 87 measured barriers on flat faces, mostly of metals, r²SCAN+rVV10's median error is 26% (0.08 eV), more often too high than too low, which misses our mark of 20%. Between cases that share an adatom or a substrate and differ by over 0.1 eV, it has the right order in 169 of 186 pairs, with a mean error of 47% of the mean difference. The measurements have errors too, and those of different laboratories sometimes differ severalfold. On the 67 that all three have, the median errors are 25% in r²SCAN+rVV10, 26% in PBEsol and 19% in RPBE.", "Against 26 measured adsorption energies of metal atoms, nearly all on metals, r²SCAN+rVV10's median error is 26% (0.53 eV; always guessing the measured median gives 15%), and it binds too strongly in 21. That misses our mark of 10%.", "A harder search from other starts, begun on another potential, was made for 24 random cases of this sort. It changed none of 31 barriers by over 0.03 eV, and 2 more had a value in only one of the searches. Rearranged structures are only met by chance, and it met one over 0.1 eV below the usual search's lowest in 1 of those cases. In one its lowest site was 1.6 eV (20%) higher.", "In 15 random cases on flat metals, two more layers with a finer k-mesh and more vacuum changed barriers by a mean of 0.01 eV (2% of their mean size) and at most 0.03 eV, and adsorption energies by a mean of 0.04 eV (1% or less of their mean size) and at most 0.14 eV. In 1 case the larger cell gave no barrier. In one more the two cells' lowest sites were unlike structures, 2.8 eV apart.", "In 11 random cases on flat metals, a wider cell changed barriers by a mean of 0.01 eV (3% of their mean size) and at most 0.07 eV, and adsorption energies by a mean of 0.04 eV (1% of their mean size) and at most 0.11 eV. In one more the two cells' lowest sites were unlike structures, 1.1 eV apart."], "meanings": "An adsorption energy is from the clean slab and the free atom, and is negative where the atom binds. A barrier for hopping is the highest saddle on the lowest route that was found from the adatom's lowest site to a copy of it, less that site's energy. A structure counts as rearranged, and not as a site, if an atom of the slab has left its place, or if the adatom lies over 2 Å below where it would touch the slab from above (by covalent radii). The capping N isn't counted in that height, so a site may lie between the caps or under them. At a site the N may have moved to the next hollow, but not off the slab.", "doubts": ["Some of these results are doubtful; see the notes after them."], "energies_eV": {"barrier for hopping, in the easiest direction": {"RPBE": 0.529, "r²SCAN+rVV10": 0.534}, "adsorption energy": {"RPBE": -4.891, "r²SCAN+rVV10": -5.81}, "adsorption energy in the rearranged structure": {"RPBE": -5.243}}, "routes_in_RPBE": {"barrier for hopping, in the easiest direction": "Routes of this height span the whole plane. On the corrected potential one of them has 4 moves, of 3.2, 0.4, 1.4 and 0.4 Å, and advances by (2.5, -4.4) Å."}, "sites_and_saddles_in_RPBE": {"lowest site": {"nearest_neighbours_A": "2 N at 1.86, 2 Co at 2.48, 1 Co at 2.58", "height_over_the_clean_slab's_outermost_atom_A": 0.97, "most_displaced_atom_of_the_slab": "N, by 1.23 Å, with its neighbours 1 Mo at 1.86, 1 Co at 1.89, 1 Co at 1.94 Å", "adatom's_Bader_charge_e": 1.15, "adatom's_Hirshfeld_moment_muB_along_the_top_layer's": 0.15, "change_in_the_work_function_eV": -1.27, "atoms_around_the_adatom_A": "Mo 0.00 0.00 0.00; N -1.47 0.95 -0.63; N 1.47 0.95 -0.63; Co 1.36 -0.39 -2.03; Co -1.36 -0.39 -2.03; Co 0.00 1.84 -1.82; Co 0.00 -2.39 -1.78; Co 2.53 1.87 -1.89; Co -2.53 1.87 -1.89; Co 0.00 0.40 -3.96; N 0.00 -3.94 -0.94; Co 2.52 -2.48 -2.04; Co -2.52 -2.48 -2.04"}, "saddle of the hop": {"energy_over_the_lowest_site_eV": 0.529, "nearest_neighbours_A": "1 N at 1.81, 1 N at 1.95, 1 Co at 2.30, 1 Co at 2.63, 1 Co at 2.71", "height_over_the_clean_slab's_outermost_atom_A": 0.86, "most_displaced_atom_of_the_slab": "N, by 1.89 Å, with its neighbours 1 Mo at 1.81 Å", "adatom's_Bader_charge_e": 1.28, "adatom's_Hirshfeld_moment_muB_along_the_top_layer's": 0.03, "change_in_the_work_function_eV": -1.0, "adatom's_rough_share_of_the_motion_along_the_path": 0.36, "atoms_around_the_adatom_A": "Mo 0.00 0.00 0.00; N -0.32 -1.77 -0.27; N -1.48 1.09 -0.66; Co -0.42 0.57 -2.19; Co 0.89 -1.72 -1.78; Co 2.07 0.44 -1.68; N 2.06 1.90 -0.66; Co -1.60 -1.68 -1.74; Co 0.87 2.66 -1.80; Co -2.92 0.49 -1.75; Co -1.66 2.68 -1.75; Co -0.41 -1.01 -3.90; Co 3.34 -1.66 -1.91"}, "other site 1": {"energy_over_the_lowest_site_eV": 0.158, "nearest_neighbours_A": "1 N at 1.88, 1 N at 1.95, 1 Co at 2.34, 1 Co at 2.55, 1 Co at 2.63", "height_over_the_clean_slab's_outermost_atom_A": 0.88, "most_displaced_atom_of_the_slab": "N, by 1.58 Å, with its neighbours 1 Mo at 1.88, 1 Co at 1.93, 1 Co at 1.95 Å", "adatom's_Bader_charge_e": 1.12, "adatom's_Hirshfeld_moment_muB_along_the_top_layer's": 0.06, "change_in_the_work_function_eV": -1.14, "atoms_around_the_adatom_A": "Mo 0.00 0.00 0.00; N 1.50 1.01 -0.52; N -1.79 0.41 -0.64; Co -0.91 -0.43 -2.11; Co 1.70 -0.40 -1.85; Co 0.37 1.82 -1.86; Co 0.38 -2.46 -1.70; Co -2.11 1.86 -1.80; Co -3.34 -0.33 -1.75; Co 2.86 1.81 -1.75; Co -2.13 -2.53 -1.95; Co 0.40 0.39 -3.91; N 0.38 -4.00 -0.84"}, "other site 2": {"energy_over_the_lowest_site_eV": 0.457, "nearest_neighbours_A": "1 N at 1.88, 1 N at 1.95, 1 Co at 2.34, 1 Co at 2.54, 1 Co at 2.64", "height_over_the_clean_slab's_outermost_atom_A": 0.85, "most_displaced_atom_of_the_slab": "N, by 1.58 Å, with its neighbours 1 Mo at 1.88, 1 Co at 1.93, 1 Co at 1.95 Å", "adatom's_Bader_charge_e": 1.15, "adatom's_Hirshfeld_moment_muB_along_the_top_layer's": -0.04, "change_in_the_work_function_eV": -1.09, "atoms_around_the_adatom_A": "Mo 0.00 0.00 0.00; N 1.49 1.04 -0.49; N -1.79 0.45 -0.63; Co -0.91 -0.35 -2.12; Co 1.71 -0.35 -1.84; Co 0.37 1.86 -1.84; Co 0.40 -2.40 -1.61; Co -2.11 1.90 -1.78; N -0.87 -3.25 -0.70; Co -2.08 -2.50 -1.80; Co -3.34 -0.29 -1.73; Co 2.87 1.86 -1.72; Co 0.41 0.44 -3.90"}, "rearranged structure": {"energy_over_the_lowest_site_eV": -0.352, "nearest_neighbours_A": "1 N at 1.85, 1 N at 1.93, 1 N at 1.97, 1 Co at 2.44, 1 Co at 2.57, 1 Co at 2.63", "height_over_the_clean_slab's_outermost_atom_A": 1.01, "most_displaced_atom_of_the_slab": "N, by 2.55 Å, with its neighbours 1 Co at 1.86, 1 Mo at 1.97, 1 Co at 1.98, 1 Co at 2.01 Å", "adatom's_Bader_charge_e": 1.5, "adatom's_Hirshfeld_moment_muB_along_the_top_layer's": 0.03, "change_in_the_work_function_eV": -1.24, "atoms_around_the_adatom_A": "Mo 0.00 0.00 0.00; N 1.69 0.48 -0.57; N -0.07 -1.82 -0.66; N -1.06 1.50 -0.72; Co 0.25 1.12 -2.15; Co 1.47 -1.12 -1.79; Co -1.15 -1.18 -2.04; Co -2.35 0.98 -1.95; Co 2.77 1.06 -1.93; Co 0.19 -3.29 -1.88; Co -1.08 3.14 -1.88; Co 0.20 -0.43 -4.00; Co 1.49 3.25 -2.08"}}, "in_the_other_searches": {"r²SCAN+rVV10": {"lowest site": {"nearest_neighbours_A": "1 N at 1.85, 1 N at 1.89, 1 N at 1.99, 1 Co at 2.36, 1 Co at 2.65", "size_of_the_adatom's_moment_muB": 0.09}, "saddle of the easiest hop": {"nearest_neighbours_A": "1 N at 1.86, 1 N at 1.91, 1 Co at 2.32, 1 Co at 2.52, 1 Co at 2.60", "size_of_the_adatom's_moment_muB": 0.07}}}, "clean_surface": {"work_function_eV": {"RPBE": 5.3, "r²SCAN+rVV10": 5.61}, "top_layer's_d_band_centre_from_the_Fermi_level_eV": {"RPBE": {"Co": -1.47}}, "largest_Hirshfeld_moment_of_an_atom_muB": {"RPBE": 1.87, "r²SCAN+rVV10": 1.96}}, "free_atom": {"moment_muB": {"RPBE": 6.0, "r²SCAN+rVV10": 6.0}}, "notes_on_the_results": {"doubts": ["r²SCAN+rVV10 converged on a lower minimum than the one given, which the search's last paths don't include, so it may have missed a lower site.", "In RPBE and r²SCAN+rVV10 a path between sites that is lower than the hop leads down into a rearranged structure, on the corrected potential. It wasn't counted as a hop, so the atom may well sink or react before it hops, and no rates are given."]}, "run_times": ["r²SCAN+rVV10 relaxation of a bulk metal in the DFT code (2 atoms): 14 s on 8 vCPUs (AMD EPYC).", "r²SCAN+rVV10 relaxation of a clean slab (68 atoms): 422 s on 16 vCPUs (AMD EPYC).", "RPBE relaxation of a bulk metal in the DFT code (2 atoms): 13 s on 8 vCPUs (AMD EPYC).", "RPBE relaxation of a clean slab, 2 runs (68 atoms): 109 to 338 s each on 16 vCPUs (AMD EPYC, AMD EPYC 9755).", "search for sites and paths on the learned potential PET-OMat-S v1.0.0 (69 atoms): 131 s on 8 vCPUs (AMD EPYC).", "RPBE single points that steer the search in the DFT code, 14 runs (69 atoms): 277 to 1,585 s each on 16 vCPUs (AMD EPYC, AMD EPYC 9755, Intel Xeon, Intel Xeon 6975P-C).", "search for sites and paths on the learned potential PET-OMat-S v1.0.0, corrected to the DFT points so far, 5 runs (69 atoms): 498 to 3,012 s each on 8 vCPUs (AMD EPYC).", "search for sites and paths on the learned potential PET-OMat-S v1.0.0, corrected to the DFT points so far, 13 runs (69 atoms): 401 to 1,569 s each on 16 vCPUs (AMD EPYC, Intel Xeon).", "RPBE points that settle a minimum, and its search for lower states, in the DFT code, 4 runs (69 atoms): 408 to 721 s each on 16 vCPUs (AMD EPYC, Intel Xeon).", "RPBE points that settle a saddle, and its search for lower states, in the DFT code, 5 runs (69 atoms): 423 to 1,782 s each on 16 vCPUs (AMD EPYC, Intel Xeon, Intel Xeon 6975P-C).", "RPBE single point of a clean slab, with the search for lower states, in the DFT code (68 atoms): 811 s on 16 vCPUs (Intel Xeon).", "RPBE states of a free atom in the DFT code (1 atoms): 12 s on 8 vCPUs (AMD EPYC).", "r²SCAN+rVV10 single point of a clean slab, with the search for lower states, in the DFT code (68 atoms): 738 s on 16 vCPUs (AMD EPYC 9755).", "r²SCAN+rVV10 states of a free atom in the DFT code (1 atoms): 32 s on 8 vCPUs (AMD EPYC).", "r²SCAN+rVV10 points that settle a minimum, and its search for lower states, in the DFT code, 6 runs (69 atoms): 801 to 3,580 s each on 16 vCPUs (AMD EPYC, Intel Xeon).", "r²SCAN+rVV10 points that settle a saddle, and its search for lower states, in the DFT code, 10 runs (69 atoms): 709 to 2,608 s each on 16 vCPUs (AMD EPYC, AMD EPYC 9755, Intel Xeon).", "r²SCAN+rVV10 single points that steer the search in the DFT code, 18 runs (69 atoms): 305 to 1,791 s each on 16 vCPUs (AMD EPYC, Intel Xeon, Intel Xeon 6975P-C, Intel Xeon Platinum 8375C)."]}